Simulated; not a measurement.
{"material": "amorphous In₇₅Ga₂₅ oxide", "nominal_atomic_percent": {"Ga": 10.0, "In": 30.0, "O": 60.0}, "how_its_cells_were_made": "The learned potential PET-MAD-S 1.6 cooled 6 melts of about 100 atoms (starting temperature 3300 to 3700 K) at 73 to 240 K/ps, with its pressure corrected to DFT's, to 45% of their starting temperature, and then to 300 K in a few ps. VASP, in r²SCAN+rVV10 without spin, then relaxed each glass's atoms and volume at 0 K. Springs kept the hot anions from pairing. So fast a quench leaves more disorder than a real glass has, and the composition may really crystallise or unmix.", "cell": "Number 2 of 6. One cell's values scatter about the glass's.", "atoms_in_the_cell": {"Ga": 10, "In": 30, "O": 60}, "structure": {"method": "A learned potential's quench, last relaxed in r²SCAN+rVV10 by our DFT code.", "cubic_cell_side_angstrom": 10.926, "positions_angstrom": {"Ga": [[5.29, 5.8, 4.83], [6.28, 8.55, 10.34], [0.92, 0.1, 10.66], [7.35, 0.4, 6.81], [5.01, 5.72, 8.9], [0.62, 7.59, 10.62], [10.7, 1.37, 2.35], [2.24, 5.34, 9.95], [6.62, 8.11, 2.48], [2.26, 2.02, 5.03]], "In": [[5.96, 0.47, 0.96], [3.66, 8.06, 3.78], [4.94, 5.62, 1.41], [2.25, 5.21, 3.08], [10.53, 3.95, 4.88], [7.54, 4.46, 5.98], [9.55, 2.72, 7.82], [8.89, 9.14, 8.5], [6.0, 2.57, 8.71], [1.64, 9.04, 7.97], [7.86, 5.22, 10.45], [9.64, 6.41, 2.61], [4.04, 0.07, 9.09], [7.91, 8.2, 5.5], [1.59, 10.09, 2.63], [8.79, 1.23, 10.22], [8.29, 3.46, 2.36], [1.92, 2.21, 8.29], [4.45, 0.15, 5.84], [10.63, 0.43, 5.42], [0.2, 7.99, 5.29], [5.2, 8.12, 7.15], [5.16, 2.62, 3.4], [2.49, 5.36, 6.52], [10.66, 3.78, 10.84], [10.21, 6.32, 8.06], [7.55, 0.05, 3.74], [9.22, 9.24, 1.12], [3.09, 2.65, 0.7], [3.47, 8.46, 0.61]], "O": [[8.77, 0.46, 8.14], [10.9, 8.43, 9.09], [4.25, 6.14, 7.3], [5.55, 6.7, 3.25], [7.85, 9.41, 10.25], [8.57, 4.7, 4.1], [3.78, 2.13, 9.6], [9.39, 4.88, 1.18], [0.07, 2.25, 6.38], [1.6, 9.47, 0.52], [7.56, 2.6, 7.04], [0.16, 2.24, 9.38], [5.72, 4.03, 4.9], [9.58, 2.18, 1.05], [6.98, 1.85, 2.67], [9.61, 4.67, 6.77], [3.81, 1.42, 4.31], [1.87, 3.83, 5.02], [1.87, 0.09, 9.09], [5.74, 7.41, 9.06], [7.02, 9.36, 7.15], [7.32, 10.12, 1.81], [1.35, 1.26, 1.18], [9.45, 7.81, 4.14], [1.17, 0.9, 3.97], [0.34, 5.53, 3.67], [3.83, 4.01, 2.4], [6.77, 1.51, 10.32], [8.58, 6.72, 9.3], [4.09, 5.13, 10.38], [1.1, 6.87, 6.88], [2.4, 7.27, 10.07], [8.09, 7.47, 1.64], [5.54, 7.72, 0.9], [0.66, 9.78, 6.32], [0.32, 5.71, 9.84], [3.13, 6.74, 1.94], [9.45, 7.92, 6.87], [8.73, 10.67, 5.42], [4.94, 9.93, 10.62], [6.63, 6.48, 5.96], [4.31, 9.03, 5.49], [2.2, 4.32, 8.3], [3.43, 6.09, 4.74], [9.85, 2.35, 3.68], [1.73, 4.18, 0.51], [6.7, 9.03, 4.05], [10.31, 10.49, 2.58], [2.77, 1.3, 6.67], [3.68, 9.61, 2.39], [6.69, 4.52, 1.11], [8.83, 3.46, 9.66], [3.66, 9.26, 8.05], [10.08, 10.6, 10.62], [5.52, 0.75, 7.74], [6.34, 0.78, 5.26], [6.4, 4.56, 8.76], [1.6, 8.42, 3.87], [10.68, 7.7, 1.24], [4.43, 1.53, 1.65]]}}, "density": {"method": "The volume that VASP's r²SCAN+rVV10 gave after the learned potential's quench.", "known_error": "It was 4% from the measured density (root mean square) in 45 oxide glasses and dense films.", "g_per_cm3": 6.5}, "thermal_conductivity": {"method": "Calculated by the harmonic theory of Allen and Feldman, in r²SCAN+rVV10 without spin, by our plane-wave PAW DFT code. That relaxed the cell's atoms again at its volume, to 0.003 eV/Å, and found its force constants by perturbation theory, at 500 eV and Γ. They were interpolated to 4×4×4 wavevectors, with the long-ranged forces of the Born charges. A mode's diffusivity sums its couplings to the others by the heat flux, and we gave that sum's delta function a Gaussian's standard deviation of 0.99 meV, which is four spacings of the lower half of the modes. The modes have Bose–Einstein statistics, and the structure is frozen at every temperature. Anharmonicity, the long free paths of sound waves, any electrons' heat and a film's interfaces are left out.", "known_error": "It usually reads low, and it failed its check on films. For about 55 bulk oxide glasses at room temperature, it gave a median 0.8 of the measured value, and 0.65 to 1.1 for eight in ten. About a quarter of those were measured as diffusivities, which we multiplied by our own heat capacities. For 19 oxide and nitride films the median was 0.8 too, but that range was 0.5 to 1.6, and it predicted the changes between one laboratory's films no better than assuming none. In–Zn and In–Ga–Zn oxides read 0.45 to 0.75, and no oxide of Hf or Zr could be checked. Other temperatures are nearly unchecked, and the cold values can be much lower still, as Si₃N₄'s was at 100 K.", "at_300_k_w_per_m_k": 0.783, "along_x_y_and_z_at_300_k_w_per_m_k": [0.804, 0.745, 0.802], "by_temperature_w_per_m_k": {"100 K": 0.456, "150 K": 0.59, "200 K": 0.68, "250 K": 0.741, "300 K": 0.783, "400 K": 0.834, "500 K": 0.862, "600 K": 0.878}}, "dielectric_response": {"method": "Perturbation theory in r²SCAN+rVV10 by our DFT code, on a shifted 2×2×2 mesh, with the ions' part from the harmonic modes at Γ. One soft mode can dominate that part in a cell.", "known_error": "These weren't themselves checked against measurements. In 356 oxide cells both constants were a median 2% above those of a method in VASP, whose static constant erred by about 25% against measured oxides. That one was 1.6 to 1.8 times too high for five of nine films with much La or Zr, and only 0.4 to 0.6 of the four highest measured constants, those of Nb₂O₅, SrTa₂O₆, LaLuO₃ and a bismuth borate.", "electronic_dielectric_constant": 4.33, "static_dielectric_constant": 20.2, "mean_born_charges_e": {"Ga": 2.95, "In": 3.26, "O": -2.12}}, "notes_on_the_results": {"remarks": ["1 of the 6 melts showed Bragg peaks at first, and ended amorphous only when cooled again, faster."]}, "run_times": ["r²SCAN+rVV10 relaxation, perturbation theory with a field and Allen–Feldman sums in our DFT code (100 atoms): 671 s on 16 vCPUs (AMD EPYC)."]}